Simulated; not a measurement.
{"formula": "MnIn2SnO6", "space_group": "R3", "property": "lattice thermal conductivity", "of": {"temperature_K": 300}, "method": {"name": "the phonons' Boltzmann equation with three-phonon, four-phonon and isotope scattering but none by spins, and wave-like tunnelling between branches, on forces from r²SCAN+U", "program": "The DFT code, phono3py 4.13 and FourPhonon 1.3, with our own scripts for the force constants", "known_error": "In our test of r²SCAN near 300 K on 44 crystals that are bonded in three dimensions, it lay typically 13% above single crystals' measured values and 50% above polycrystals', and one in ten was off by a factor of 2. None of those was a metal or a magnet, or held hydrogen."}, "notes": ["The crystal is taken as perfectly ordered, and any mixing of its elements on one kind of site, as in a solid solution, would usually lower the conductivity, and greatly if their masses differ widely.", "The conductivity is a mean over directions, for the perfect lattice as it is at 0 K, whether or not that survives to this temperature.", "The force constants were fitted to the forces in 70 randomly displaced supercells, with Born charges found by perturbation theory with PBEsol+U, on the crystal as relaxed in that, with a U of 3.9 eV on Mn.", "The strongest bonds set the cubic forces' share, which says little of a loosely held atom.", "The carriers' medians are weighted by the heat that each mode carries, and that of the free path needn't be the product of the other two. These medians follow whichever modes still carry the heat, so more scattering can raise them.", "Branches are counted from the lowest at each wavevector.", "The phonons' mesh has 1,089 wavevectors, and a listed mode's share of the heat is that of all its equivalent wavevectors together. The modes nearest Γ also stand for the longer waves that the mesh misses, so their shares, and those of the lowest frequencies, depend on the mesh.", "Tunnelling between branches is in the conductivity, and is left out of the shares of the heat and of the medians.", "An element's sites are numbered in the order in which the structure lists them.", "The heat capacity and the diffusivity too are the vibrations' alone.", "Wavevectors q are in the reciprocal axes of the conventional cell.", "The values leave out spin–orbit coupling.", "The remaining notes are on the crystal's structure and ground state.", "In our tests on oxides of divalent Mn or Ni, the gap in r²SCAN with a U was mostly too narrow, by up to 1.8 eV.", "r²SCAN+U can choose the wrong magnetic order, or give one to a crystal that really has none."], "values": {"conductivity_W_per_m_K": 9.6, "conductivity_by_axis_W_per_m_K": {"a": 9.6, "b": 9.6, "c": 9.5}, "isotopically_pure_conductivity_W_per_m_K": 9.6, "conductivity_in_100_nm_grains_W_per_m_K": 5.2, "conductivity_by_axis_within_one_100_nm_grain_W_per_m_K": {"a": 5.3, "b": 5.3, "c": 4.9}, "frequency_below_which_heat_is_carried_in_100_nm_grains_cm-1": {"50%": 81, "90%": 184}, "percent_of_heat_by_the_lowest_three_branches_in_100_nm_grains": 74, "lattice_thermal_diffusivity_mm2_per_s": 3.6, "isochoric_heat_capacity_MJ_per_m3_K": 2.65, "heat_carriers": {"median_free_path_nm": 88, "median_speed_km_per_s": 3.0, "median_lifetime_ps": 22, "percent_of_heat_capacity_that_carries_half_the_heat": 0.56}, "frequency_below_which_heat_is_carried_cm-1": {"50%": 59, "90%": 145}, "percent_of_heat_by_frequency_cm-1": {"0 to 20": 2, "20 to 40": 20, "40 to 60": 31, "60 to 80": 15, "80 to 100": 15, "100 to 120": 4, "120 to 140": 3, "140 to 160": 2, "160 to 180": 3, "180 to 200": 2, "over 200": 4}, "percent_of_heat_by_branch": {"1": 21, "2": 37, "3": 28, "4": 2, "5": 2, "6": 3, "7 to 30": 8}, "modes_that_carry_the_most_heat": [{"branch": 3, "at": "q = (1/11, 0, 0)", "equivalent_wavevectors": 6, "frequency_cm-1": 42, "speed_km_per_s": 6.4, "lifetime_ps": 61, "percent_of_heat": 7.9}, {"branch": 2, "at": "q = (1/11, 0, 0)", "equivalent_wavevectors": 6, "frequency_cm-1": 21, "speed_km_per_s": 3.2, "lifetime_ps": 140, "percent_of_heat": 4.8}, {"branch": 2, "at": "q = (1/11, 0, 1/3)", "equivalent_wavevectors": 6, "frequency_cm-1": 32, "speed_km_per_s": 3.1, "lifetime_ps": 140, "percent_of_heat": 4.6}, {"branch": 3, "at": "q = (0, 0, 1/3)", "equivalent_wavevectors": 2, "frequency_cm-1": 43, "speed_km_per_s": 5.5, "lifetime_ps": 94, "percent_of_heat": 4.2}, {"branch": 1, "at": "q = (0, 1/11, 1/3)", "equivalent_wavevectors": 6, "frequency_cm-1": 32, "speed_km_per_s": 3.1, "lifetime_ps": 99, "percent_of_heat": 3.1}, {"branch": 3, "at": "q = (1/11, 0, 1/3)", "equivalent_wavevectors": 6, "frequency_cm-1": 59, "speed_km_per_s": 5.8, "lifetime_ps": 23, "percent_of_heat": 2.5}, {"branch": 1, "at": "q = (1/11, 0, 0)", "equivalent_wavevectors": 6, "frequency_cm-1": 19, "speed_km_per_s": 3.0, "lifetime_ps": 79, "percent_of_heat": 2.2}, {"branch": 2, "at": "q = (0, 1/11, 1/3)", "equivalent_wavevectors": 6, "frequency_cm-1": 33, "speed_km_per_s": 3.2, "lifetime_ps": 64, "percent_of_heat": 2.2}], "heat_capacity_weighted_anharmonic_linewidth_percent_of_frequency": 1.8, "cubic_forces_at_classical_thermal_displacements_percent_of_harmonic": 15, "four_phonon_percent_of_heat_carrying_phonons_scattering": 5, "tunnelling_percent_of_conductivity": 3}, "structure": {"cell": {"a": 5.446, "c": 14.479}, "sites": [["Mn", "3a", 0, 0, 0], ["In", "3a", 0, 0, 0.2171], ["In", "3a", 0, 0, 0.7208], ["Sn", "3a", 0, 0, 0.5107], ["O", "9b", 0.0007, 0.7104, 0.6086], ["O", "9b", 0.0175, 0.3163, 0.1126]], "relaxed_in": "r²SCAN+U (U = 1.7 eV on Mn)", "starting_structure": "a calculated one from the Alexandria database"}, "ground_state": {"method": "r²SCAN+U", "program": "dft", "energy_above_hull_meV_per_atom": 17, "magnetic_order": "antiferromagnetic"}, "notes_on_the_results": {"notes": ["The forces are those of the antiferromagnetic state that was calculated, at 0 K. Its spins then have less symmetry than the crystal, so the fit averages the force constants over their domains, and misses the harmonic forces by 0.9%. Heat that the spins carry is left out, and so is their scattering of phonons. That scattering would lower the lattice's part, above all where the spins are disordered. In our test at 300 K, MnF₂, MnO and MnTe, and NiO and Fe₂O₃ with a U, came out at 0.7 to 1.4 times their measured conductivities, but Cr₂O₃ at 3.4 times.", "The conductivity would be 5% higher without four-phonon scattering, and unchanged in the relaxation-time approximation.", "Our own correction for the longest sound waves, which phono3py's mesh samples poorly, gives 15% of the conductivity.", "The grains' walls are taken to scatter every phonon. The conductivity in grains includes 0.27 W/(m K) of tunnelling, which was calculated again with the walls' scattering added to the modes' widths. The values by axis within one grain include tunnelling.", "By the fitted force constants, the lowest optical mode at Γ is 128 cm⁻¹, moving the atoms mostly along c, with 57% of its kinetic energy on In (40% on In1 and 17% on In2), 21% on Mn and 19% on Sn; and the lowest mode of the waves that double the cell, at q = (0, 0, 3/2), is 89 cm⁻¹, moving the atoms mostly perpendicular to c, with 44% of its kinetic energy on In (34% on In1), 38% on Sn and 16% on O. A mode can be low because its atoms are heavy, so these shares needn't show which atom is held most loosely.", "A separate calculation of its harmonic spectrum, by frozen waves, found no imaginary mode at its own wavevectors."]}, "run_times": {"this_property": ["Drawing of randomly displaced supercells: 2 s on 4 vCPUs (AMD EPYC).", "r²SCAN+U single point, 74 runs (spin-polarised): from 15 s (60 atoms, 6 k-points) to 1.8 min (100 atoms, 18 k-points) on 16 vCPUs, summing to 42 min.", "PBEsol+U single point (20 atoms, 36 k-points, spin-polarised): 20 s on 4 vCPUs (AMD EPYC).", "PBEsol+U single point, 2 runs (20 atoms, spin-polarised): 23 s (160 k-points) and 27 s (192 k-points) on 16 vCPUs (AMD EPYC).", "PBEsol+U relaxation (20 atoms, 72 k-points, spin-polarised, 4 steps): 27 s on 16 vCPUs (AMD EPYC).", "PBEsol+U single point with band energies, 2 runs (20 atoms, 160 k-points, spin-polarised): 29 s (bands at 30 k-points) and 77 s (bands at 274 k-points) on 16 vCPUs (AMD EPYC).", "PBEsol+U DFPT permittivity and Born charges with their ground state (20 atoms, 160 k-points, further k-points of its own for the field's response, spin-polarised): 6.4 min on 16 vCPUs (AMD EPYC).", "phono3py and FourPhonon, phonon Boltzmann transport with three-phonon scattering and randomly sampled four-phonon processes, after a fit of force constants to given forces (10 atoms, 1,089 three-phonon q-points): 6.2 min on 16 vCPUs (AMD EPYC).", "Together these used 15 vCPU-hours."]}}